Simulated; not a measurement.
{"formula": "Rb2NaTaS4", "space_group": "P-1", "property": "electric field gradients and quadrupole couplings", "method": {"name": "r²SCAN+rVV10", "program": "dft", "known_error": "In our tests on 74 crystals, 83 quadrupole couplings of various elements lay typically 10% from the measured ones, and within 25% four times in five, though small ones can be far off."}, "notes": ["The gradients are for atoms at rest. Vzz is the tensor's principal value of largest size. A coupling is the size of eQVzz/h, for the isotope's tabulated quadrupole moment Q (Stone, IAEA, INDC(NDS)-0833, 2021). A site's number counts its element's sites in the structure's order.", "Spin–orbit coupling is left out, which can move the gradients at and beside Ta. In our tests it moved some heavy elements' by next to nothing, and Bi's in Bi₂Se₃ by over half.", "The remaining notes are on the crystal's structure and ground state.", "The gap in r²SCAN+rVV10 is typically 20 to 30% too narrow, by our tests."], "values": {"sites": {"Rb1": {"Vzz_1e21_V_per_m2": 2.44, "asymmetry": 0.72, "isotope": "87Rb", "quadrupole_coupling_size_MHz": 7.89, "highest_NQR_line_MHz": 4.27}, "Rb2": {"Vzz_1e21_V_per_m2": 2.76, "asymmetry": 0.78, "isotope": "87Rb", "quadrupole_coupling_size_MHz": 8.92, "highest_NQR_line_MHz": 4.89}, "Na": {"Vzz_1e21_V_per_m2": -0.39, "asymmetry": 0.75, "Vzz_axis": "at 64° to its shortest bond (to S)", "isotope": "23Na", "quadrupole_coupling_size_MHz": 0.976, "highest_NQR_line_MHz": 0.532}, "Ta": {"Vzz_1e21_V_per_m2": 6.29, "asymmetry": 0.64, "isotope": "181Ta", "quadrupole_coupling_size_MHz": 482, "highest_NQR_line_MHz": 98.9}, "S1": {"Vzz_1e21_V_per_m2": -0.62, "asymmetry": 0.49, "isotope": "33S", "quadrupole_coupling_size_MHz": 1.05, "highest_NQR_line_MHz": 0.543}, "S2": {"Vzz_1e21_V_per_m2": 1.22, "asymmetry": 0.47, "isotope": "33S", "quadrupole_coupling_size_MHz": 2.05, "highest_NQR_line_MHz": 1.06}, "S3": {"Vzz_1e21_V_per_m2": 1.02, "asymmetry": 0.06, "isotope": "33S", "quadrupole_coupling_size_MHz": 1.71, "highest_NQR_line_MHz": 0.853}, "S4": {"Vzz_1e21_V_per_m2": 0.57, "asymmetry": 0.05, "isotope": "33S", "quadrupole_coupling_size_MHz": 0.949, "highest_NQR_line_MHz": 0.475}}}, "structure": {"cell": {"a": 7.063, "b": 7.082, "c": 9.47, "alpha": 92.19, "beta": 93.71, "gamma": 95.66}, "sites": [["Rb", "2i", 0.2053, 0.1329, 0.1535], ["Rb", "2i", 0.2664, 0.7063, 0.5029], ["Na", "2i", 0.2709, 0.6206, 0.9712], ["Ta", "2i", 0.261, 0.2291, 0.7333], ["S", "2i", 0.0009, 0.3349, 0.8294], ["S", "2i", 0.217, 0.2002, 0.4952], ["S", "2i", 0.3129, 0.946, 0.826], ["S", "2i", 0.4886, 0.5474, 0.2129]], "relaxed_in": "r²SCAN+rVV10", "starting_structure": "a guess, made by putting other elements into another crystal's structure, and relaxing or resizing it with learned potentials"}, "ground_state": {"method": "r²SCAN+rVV10", "program": "dft", "energy_above_hull_meV_per_atom": 0, "magnetic_order": "none"}, "run_times": {"this_property": ["r²SCAN+rVV10 single point with electric field gradients (16 atoms, 90 k-points): 19 s on 16 vCPUs (Intel Xeon)."]}}